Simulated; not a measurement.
{"formula": "Ni2Pt7", "space_group": "P-31m", "property": "electric field gradients and quadrupole couplings", "method": {"name": "r²SCAN", "program": "our DFT code", "known_error": "In our tests on 74 crystals, none a known magnet or with a U, 83 quadrupole couplings lay typically 10% from the measured ones, but small ones can be far off, and in four salts with nearly degenerate d orbitals Fe's Mössbauer splittings were mostly 1.6 to 3 times too large."}, "notes": ["The gradients are for atoms at rest. Vzz is the tensor's principal value of largest size. A coupling is the size of eQVzz/h, for the isotope's tabulated quadrupole moment Q (Stone, IAEA, INDC(NDS)-0833, 2021). A site's number counts its element's sites in the structure's order. The gradients are calculated with harder PAW data than usual, which can change the gradients at elements other than Pt by about a tenth.", "Spin–orbit coupling is left out, which can move the gradients at and beside Pt. In our tests it moved some heavy elements' by next to nothing, and Bi's in Bi₂Se₃ by over half.", "The gradient at Ni is less sure than the known error says. In our repeats of gradients over 0.3 × 10²¹ V/m² that passed our other checks, our DFT code's and VASP's sizes differed by over a quarter at 17 of 48 sites of Ni and 12 of 44 of Ir, against 4% of all others.", "The gradients are those of the magnetic state, whose order, uneven filling of the orbitals or slight distortion can give a site a gradient or an asymmetry that the structure's symmetry forbids. Where it makes a site's atoms differ, the largest is given. An NQR line leaves out the hyperfine field of that order, which would split it.", "The remaining notes are on the crystal's structure and ground state.", "r²SCAN can give a metal moments that are too large, or that the real one lacks, and can choose the wrong order."], "caution": "Some of these results are doubtful; see the notes after them.", "structure": {"cell": {"a": 4.765, "c": 6.664}, "sites": [["Ni", "2c", "1/3", "2/3", 0], ["Pt", "1a", 0, 0, 0], ["Pt", "6k", 0.3385, 0, 0.3215]], "relaxed_in": "r²SCAN", "starting_structure": "a calculated one from the Alexandria database"}, "values": {"sites": {"Ni": {"Vzz_1e21_V_per_m2": -1.09, "asymmetry": 0.0, "isotope": "61Ni", "quadrupole_coupling_size_MHz": 4.28, "highest_NQR_line_MHz": 2.14}}}, "ground_state": {"method": "r²SCAN", "program": "our DFT code", "energy_above_hull_meV_per_atom": 0, "magnetic_order": "antiferromagnetic"}, "notes_on_the_results": {"notes": ["At Pt2, a coarser mesh of k-points changes the gradient by 16%.", "By Löwdin's projections, Pt1's d orbitals hold 9.04 electrons, and dxy + dx²−y² − (dxz + dyz)/2 − dz² is +0.13, with z along the axis of Vzz; Pt2's d orbitals hold 8.98 electrons, and dxy + dx²−y² − (dxz + dyz)/2 − dz² is −0.08, with z along the axis of Vzz. These counts move charge from anions to cations, so they compare only between sites with like neighbours, and to about 0.03 electron. A positive imbalance makes Vzz more positive, but uneven p orbitals, which aren't counted, often outweigh it.", "The gradient at Pt1 and Pt2 is what is left of large parts that cancel. In our repeats of gradients over 0.3 × 10²¹ V/m² that passed our other checks, our DFT code's and VASP's sizes differed by over a quarter at 3 of 36 sites of Pd and 12 of 55 of Pt.", "At Ni, a coarser mesh of k-points may change the gradient by up to a quarter, or by 0.04 × 10²¹ V/m² where it is small."]}, "run_times": {"this_property": ["Our DFT code, r²SCAN single point with electric field gradients, 2 runs (18 atoms, spin-polarised, 800 eV cutoff): 79 s (324 k-points) and 2.6 min (768 k-points) on 16 vCPUs (AMD EPYC).", "Our DFT code, r²SCAN single point (18 atoms, 324 k-points, spin-polarised): 44 s on 16 vCPUs (AMD EPYC).", "Together these used 75 vCPU-minutes."]}}